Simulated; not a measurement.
{"formula": "Rb3Ca2MgCl9", "space_group": "P-3m1", "property": "refractive index and optical absorption", "method": {"name": "r²SCAN+rVV10 by independent particles, moved to HSE06's gap, without excitons, local fields, phonons or spin–orbit coupling", "program": "dft", "known_error": "In our tests on 54 crystals with direct gaps over 1.2 eV, it missed the refractive index measured below the gap by 3% on average, while Abbe numbers were about a quarter too high, and absorption near the edge was often only half the measured."}, "notes": ["The onsets rest on HSE06's gap, which is too narrow in such halides, and leave out excitons, which lower a real edge and so take back part of that error. In our tests on five, that gap lay from 1.5 eV under the measured edge of absorption to 0.3 above it.", "The remaining notes are on the crystal's structure and ground state.", "The gap of a halide in r²SCAN+rVV10 is typically 25 to 35% too narrow, by our tests."], "values": {"refractive_index_at_long_wavelengths": 1.65, "electronic_permittivity": 2.71, "refractive_index_at_589_nm": 1.67, "birefringence_at_long_wavelengths": 0.0, "birefringence_at_589_nm": 0.0, "abbe_number": 48, "onset_of_direct_absorption_at_1_per_μm_eV": 6.87, "onset_above_band_gap_eV": 0.36, "onset_of_direct_absorption_at_10_per_μm_eV": 7.38, "direct_absorption_at_589_nm_per_μm": 0, "efficiency_of_an_ideal_solar_cell_0.5_μm_thick_by_direct_absorption_percent": 0.0}, "structure": {"cell": {"a": 7.355, "c": 9.021}, "sites": [["Rb", "1a", 0, 0, 0], ["Rb", "2d", "1/3", "2/3", 0.3328], ["Ca", "2d", "1/3", "2/3", 0.8228], ["Mg", "1b", 0, 0, 0.5], ["Cl", "3e", 0.5, 0, 0], ["Cl", "6i", 0.1595, 0.8405, 0.6579]], "relaxed_in": "r²SCAN+rVV10", "starting_structure": "a calculated one from the Alexandria database"}, "ground_state": {"method": "r²SCAN+rVV10", "program": "dft", "energy_above_hull_meV_per_atom": 12, "magnetic_order": "none"}, "notes_on_the_results": {"notes": ["Every transition is moved up by 0.69 eV, which makes the least direct gap 6.64 eV, as in HSE06. The band gap in HSE06 is 6.51 eV, and without phonons nothing is absorbed between the two.", "The transition across r²SCAN+rVV10's least direct gap, at Γ, is forbidden or nearly so: its Kane energy 2|p|²/m is under 0.01 eV. The first transition at that point whose mean Kane energy is 1 eV or more lies 0.21 eV higher.", "Up to 14 eV, the mean ε₂, smoothed by 0.1 eV, has peaks of 3.6 at 8.1 eV, 4.4 at 10.2 eV and 2.6 at 13.4 eV."]}, "run_times": {"this_property": ["HSE06 single point with band energies (15 atoms, 18 k-points, bands at 2 k-points): 22 s on 16 vCPUs (Intel Xeon).", "r²SCAN+rVV10 single point with independent-particle optics (15 atoms, 36 k-points, 152 bands, k·p interpolation between the k-points): 71 s on 4 vCPUs (Intel Xeon).", "r²SCAN+rVV10 single point with independent-particle optics (15 atoms, 36 k-points, 1 k-point for the optics, 57 empty bands): 14 s on 4 vCPUs (AMD EPYC).", "Together these used 12 vCPU-minutes."]}}